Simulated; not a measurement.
{"formula": "MnTi2S4", "space_group": "C2/m", "property": "magnetic ground state among collinear orders", "method": {"name": "r²SCAN", "program": "dft", "known_error": "On metals of V to Ni other than oxides and halides in our tests, it told rightly whether a magnet has a net moment or is an antiferromagnet in 82 of 96, made strong magnets' net moments 14% too large on average, and gave moments to 13 of 22 that have no magnetic order. Its competing phases and elements may have used any of our builds. Put on one zero, their energies agreed within 0.13 meV per atom in nine of ten, but about one magnetic run in fifty ended in another state."}, "notes": ["The moments are spins alone, and a site's is that within a sphere whose radius is about 0.4 of its atom's shortest bond.", "A label such as S1 counts that element's sites, in the structure's order.", "Moments that are too large can reverse the polarisation's sign, as they do in iron.", "In our tests r²SCAN made most magnetic metals' net moments too large, a few by over half. A weak moment can be several times too large, and even a large one may not be real.", "Without a U, r²SCAN can turn an insulating sulfide or selenide with moments into a metal, as r²SCAN did GaV₄S₈ in our tests, though most such metals had no gap in HSE06 either."], "caution": "Some of these results are doubtful; see the notes after them.", "values": {"magnetic_order": "ferrimagnetic", "kind_of_order_is_decided_in_this_method": false, "net_moment_μB_per_formula_unit": 3.03, "magnetisation_T": 0.28, "site_moments_μB": {"Mn": 4.1, "Ti": -0.57, "S1": 0.03, "S2": 0.05}, "spin_polarisation_at_fermi_level_percent": -81, "list_of_orders": [{"order": "parallel spins on Mn with Ti opposed", "energy_meV_per_magnetic_atom": 0}, {"order": "spins opposed in none of the Mn–Mn pairs at 3.48 Å, half at 6.05 Å and half at 6.82 Å", "energy_meV_per_magnetic_atom": 2.6}, {"order": "spins opposed in none of the Mn–Mn pairs at 3.48 Å, all at 6.05 Å and all at 6.82 Å", "energy_meV_per_magnetic_atom": 5.1}, {"order": "spins opposed in all of the Mn–Mn pairs at 3.48 Å, none at 6.05 Å and half at 6.82 Å (0.4 μB on Ti)", "energy_meV_per_magnetic_atom": 34}]}, "structure": {"cell": {"a": 13.341, "b": 3.479, "c": 6.051, "beta": 117.77}, "sites": [["Mn", "2a", 0, 0, 0], ["Ti", "4i", 0.2562, 0, 0.2312], ["S", "4i", 0.122, 0, 0.7889], ["S", "4i", 0.3642, 0, 0.7037]], "relaxed_in": "r²SCAN", "starting_structure": "a calculated one from the Alexandria database"}, "ground_state": {"method": "r²SCAN", "program": "dft", "energy_above_hull_meV_per_atom": 5}, "notes_on_the_results": {"notes": ["By their coarse meshes of k-points, the list's energies can be several meV off.", "The polarisation is averaged over about 0.1 eV, and is negative since it favours the minority spin.", "The magnetic order is undecided, since the lowest states are too close to rank with confidence. One of them has opposed spins and no net moment, and the values are for another. Spins are opposed in all of the Mn–Ti pairs at 3.03 Å and in none of the Ti–Ti pairs at 3.23 Å.", "This is the lowest state found from nine collinear starts. The list's distances and energies, per Mn or Ti atom, are from rougher runs with fewer k-points, on the structure relaxed from parallel spins. With the two compared states relaxed and with the full k-points, the best other state of short period whose large spins aren't parallel (spins opposed in none of the pairs at 3.48 Å, all at 6.05 Å and all at 6.82 Å) lies 3.8 meV per Mn or Ti atom higher. An order that turns over less often, as with two layers up and two down, or unevenly, as with one spin in four, lies closer to parallel spins, at +2.1 meV per Mn or Ti atom with the full k-points, but isn't counted as the best other state. The list leaves out further states, from +35 up.", "It isn't a half-metal: the majority spin has a gap of 0.36 eV, but the Fermi level lies 0.16 eV above it."]}}